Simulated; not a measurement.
{"formula": "YTiSi", "space_group": "P4/nmm", "property": "electric field gradients and quadrupole couplings", "method": {"name": "r²SCAN", "program": "dft", "known_error": "In our tests on 74 crystals, none a known magnet or with a U, 83 quadrupole couplings lay typically 10% from the measured ones, but small ones can be far off, and in four salts with nearly degenerate d orbitals Fe's Mössbauer splittings were mostly 1.6 to 3 times too large."}, "notes": ["The gradients are for atoms at rest. Vzz is the tensor's principal value of largest size. A coupling is the size of eQVzz/h, for the isotope's tabulated quadrupole moment Q (Stone, IAEA, INDC(NDS)-0833, 2021).", "The gradients are those of the magnetic state, whose order, uneven filling of the orbitals or slight distortion can give a site a gradient or an asymmetry that the structure's symmetry forbids. Where it makes a site's atoms differ, the largest is given. An NQR line leaves out the hyperfine field of that order, which would split it.", "The remaining notes are on the crystal's structure and ground state.", "r²SCAN can give a metal moments that are too large, or that the real one lacks, and can choose the wrong order."], "caution": "Some of these results are doubtful; see the notes after them.", "structure": {"origin_choice": 2, "cell": {"a": 4.021, "c": 7.678}, "sites": [["Y", "2c", 0.25, 0.25, 0.3485], ["Ti", "2a", 0.75, 0.25, 0], ["Si", "2c", 0.25, 0.25, 0.7645]], "relaxed_in": "r²SCAN", "starting_structure": "a calculated one from the Materials Project"}, "values": {"sites": {"Y": {"Vzz_1e21_V_per_m2": -3.08, "asymmetry": 0.0}, "Ti": {"Vzz_1e21_V_per_m2": -0.83, "asymmetry": 0.0, "Vzz_axis": "along c", "isotope": "49Ti", "quadrupole_coupling_size_MHz": 4.97, "highest_NQR_line_MHz": 1.06}, "Si": {"Vzz_1e21_V_per_m2": 0.53, "asymmetry": 0.0}}}, "ground_state": {"method": "r²SCAN", "program": "dft", "energy_above_hull_meV_per_atom": 0, "magnetic_order": "ferromagnetic"}, "notes_on_the_results": {"notes": ["At Y and Si, a coarser mesh of k-points may change the gradient by up to a quarter, or by 0.04 × 10²¹ V/m² where it is small."]}, "run_times": {"this_property": ["r²SCAN single point with electric field gradients, 2 runs (6 atoms, spin-polarised): 24 s (1,452 k-points) and 36 s (3,150 k-points) on 16 vCPUs (AMD EPYC)."]}}